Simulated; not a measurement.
{"formula": "Pt2ZrO6", "space_group": "P-31m", "property": "electric field gradients and quadrupole couplings", "method": {"name": "r²SCAN", "program": "dft", "known_error": "In our tests on 74 crystals, 83 quadrupole couplings of various elements lay typically 10% from the measured ones, and within 25% four times in five, though small ones can be far off."}, "notes": ["The gradients are for atoms at rest. Vzz is the tensor's principal value of largest size. A coupling is the size of eQVzz/h, for the isotope's tabulated quadrupole moment Q (Stone, IAEA, INDC(NDS)-0833, 2021).", "Spin–orbit coupling is left out, which can move the gradients at and beside Pt. In our tests it moved some heavy elements' by next to nothing, and Bi's in Bi₂Se₃ by over half.", "The remaining notes are on the crystal's structure and ground state.", "In our tests on compounds of Rh, Ir, Pd, Pt or Au with oxygen or a halogen, the gap in r²SCAN was typically 30 to 50% narrower than HSE06's, which may itself be too wide.", "With spin–orbit coupling a gap in r²SCAN is usually too narrow, so it needn't be nearer the real one than the gap without."], "values": {"sites": {"Pt": {"Vzz_1e21_V_per_m2": null}, "Zr": {"Vzz_1e21_V_per_m2": -1.08, "asymmetry": 0.0, "isotope": "91Zr", "quadrupole_coupling_size_MHz": 4.58, "highest_NQR_line_MHz": 1.38}, "O": {"Vzz_1e21_V_per_m2": -13.7, "asymmetry": 0.3, "Vzz_axis": "at 88° to its shortest bond (to Pt)", "isotope": "17O", "quadrupole_coupling_size_MHz": 8.48, "highest_NQR_line_MHz": 2.5}}}, "structure": {"cell": {"a": 5.198, "c": 4.426}, "sites": [["Pt", "2c", "1/3", "2/3", 0], ["Zr", "1b", 0, 0, 0.5], ["O", "6k", 0.3406, 0, 0.2365]], "relaxed_in": "r²SCAN", "starting_structure": "a calculated one from the Alexandria database"}, "ground_state": {"method": "r²SCAN", "program": "dft", "energy_above_hull_meV_per_atom": 68, "magnetic_order": "none"}, "notes_on_the_results": {"notes": ["In 10²¹ V/m², Vzz comes out as +1.6 (asymmetry 0.00) at Pt. That isn't given as a value, since it's what is left of large parts that cancel, on which our codes have disagreed.", "By Löwdin's projections, O's p orbital along the axis of Vzz holds 1.85 electrons, and the two across it 1.54 each on average. These counts move charge from anions to cations, so they compare only between sites with like neighbours, and to about 0.03 electron. In our tests such counts followed large changes of a gradient, but not always those of about 10%."]}, "run_times": {"this_property": ["r²SCAN single point with electric field gradients (9 atoms, 441 k-points): 8 s on 4 vCPUs (AMD EPYC).", "r²SCAN single point (9 atoms, 441 k-points): 10 s on 4 vCPUs (AMD EPYC).", "Together these used 72 vCPU-seconds."]}}